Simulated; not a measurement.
{"formula": "Ag(O2)F", "space_group": "C222_1", "property": "a calculation that gave no result", "of": {"calculation": "the phonons' Boltzmann equation", "settings": {"functional": "r2SCAN", "temperature": 300, "grain": 100}}, "method": {"name": "the phonons' Boltzmann equation, for the crystal as relaxed in r²SCAN", "program": "dft"}, "notes": ["The remaining notes are on the crystal's structure and ground state.", "Where the moments lie on non-metals, the gap in r²SCAN can be far narrower than a hybrid functional's.", "r²SCAN can choose the wrong magnetic order, or give one to a crystal that really has none."], "caution": "Some of these results are doubtful; see the notes after them.", "structure": {"cell": {"a": 4.325, "b": 12.856, "c": 4.155}, "sites": [["Ag", "4b", 0, 0.1715, 0.25], ["O", "8c", 0.242, 0.0458, 0.546], ["F", "4b", 0, 0.7463, 0.25]], "relaxed_in": "r²SCAN", "starting_structure": "a calculated one from the Open Quantum Materials Database"}, "ground_state": {"method": "r²SCAN", "program": "dft", "energy_above_hull_meV_per_atom": 69, "magnetic_order": "antiferromagnetic"}, "notes_on_the_results": {"notes": ["The conductivity isn't settled, since the fitted force constants miss the harmonic forces by 5.3%, where the limit is 5%. That is a failure of the fit, which in a magnet or a metal can come of the electrons changing their state as the atoms move.", "The remaining notes are on the crystal's structure and ground state.", "The crystal's relaxation began in space group P2_1 with 8 atoms in the primitive cell, and ended within 0.03 Å of the higher symmetry of space group C222_1.", "Only estimates put some other structures of this formula higher, so one may still be lower. They rest partly on a stored DFT result in the DFT code's r²SCAN+D3, shifted by a fit to the scale of the DFT code's r²SCAN, and partly on a structure that a learned potential relaxed, and DFT didn't."]}, "run_times": {"this_calculation": ["Drawing of randomly displaced supercells: 2 s on 4 vCPUs (AMD EPYC).", "r²SCAN single point, 162 runs (spin-polarised): from 5 s (24 atoms, 18 k-points) to 28 s (40 atoms, 3×3×3 k-mesh) on 16 vCPUs (AMD EPYC), summing to 33 min.", "r²SCAN single point, 20 runs (spin-polarised): from 16 s (24 atoms, 16 k-points) to 26 s (32 atoms, 2×2×2 k-mesh) on 4 vCPUs (AMD EPYC), summing to 7.2 min.", "PBEsol single point, 2 runs (8 atoms): 10 s (72 k-points, spin-polarised) and 23 s (384 k-points) on 4 vCPUs (AMD EPYC).", "PBEsol relaxation, 4 runs (8 atoms): from 9 s (192 k-points, 2 steps) to 38 s (196 k-points, spin-polarised, 12 steps) on 16 vCPUs (AMD EPYC), summing to 90 s.", "PBEsol single point with band energies (8 atoms, 192 k-points, bands at 522 k-points): 14 s on 16 vCPUs (AMD EPYC).", "PBEsol single point with band energies (8 atoms, 192 k-points, bands at 45 k-points): 16 s on 4 vCPUs (AMD EPYC).", "PBEsol DFPT permittivity and Born charges with their ground state (8 atoms, 192 k-points, further k-points of its own for the field's response): 12 s on 16 vCPUs (AMD EPYC).", "phono3py, harmonic phonons, after a fit of force constants to given forces (8 atoms, 1,690 q-points): 45 s on 16 vCPUs (AMD EPYC).", "Together these used 9.9 vCPU-hours."]}}